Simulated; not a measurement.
{"material": "W(110) on TaN(11−20) (ε-TaN structure)", "family": "metal films on conducting carbides and nitrides", "design": {"metal": "W(110)", "substrate": "epsilon-TaN(11-20)"}, "interface": "W(110) on TaN(11−20) (ε-TaN structure)", "metal_structure": "bcc", "model": "A clean film on a clean face, at 0 K. It is strained to a common cell with at least six of its atoms to a layer, and never to a smaller one or a multiple of that, even where the two lattices match, so it usually meets the face at many different sites. The work of adhesion is the work to part them, or twice the metal's surface energy if that is less. The contact angle follows from it by the Young–Dupré equation.", "method": "r²SCAN+rVV10 with PAW at 450 eV, in the DFT code. The learned potential PET-MAD searched for the face's reconstruction and the film's placing, and DFT relaxed the lowest that it found, with the ceramic's lower half held and the film's outer layers rigid. There is no dipole correction. Each material's crystal and surface energy, and an insulator's band edges, were calculated once beforehand, and aren't among this design's timed runs.", "check_against_measurements": {"summary": "The work of adhesion was compared with published wetting, mostly read at second hand (Samsonov 1980, Xiao 1996, Nicholas 1998, Frage 2002, and others). Nearly all is of liquid drops, whose works were divided by 0.78, the median ratio of the liquids' measured tensions to the calculated surface energies. Only six pairs on these crystals were scored, too few for a verdict. Changes between Ag, Cu, Co and Ni on TiN were 0.89 J/m² off, against 1.68 for predicting none. The one change of substrate was 2.7 J/m² off, against a single doubtful angle for Co on ZrN, so the least change is supported only for a change of metal. On TiN and TiC, Ag, Cu, Co and Sn came out 0.5 to 1.2 J/m² too high. Pairs that reacted in the laboratory or were disputed were left out, though some are allowed here, such as Co on TiC. The angle was not scored, and the height is unchecked. Those six are all on the rock salt structure. Two that were found later, Cu on Mo₂C and Ag on Ti₂SnC, were missed by 0.1 and 0.2 J/m². The second was calculated to wet fully, so its value is just twice silver's surface energy. The other structures are unchecked, as are films of Sb, Bi and compounds.", "properties": {"work of adhesion": {"bar": "missed, with an error in a change of 1.30 J/m² where at most 0.45 was allowed, on 4 independent changes where 8 were needed", "least_change_taken_as_resolved": "1.5 J/m²"}}}, "known_limit": "The work to part is the strained film's, while the metal's surface energy is the unstrained one. The contact angle, the cap on the work of adhesion and any interface energy therefore mix the two, and may be biased where the strain changes the film's area by over 5%, as it does in this cell. The size of that bias wasn't calculated.", "work_of_adhesion_J_per_m2": 3.56, "work_to_part_J_per_m2": 3.56, "work_to_part_before_sides_relax_J_per_m2": 4.11, "work_to_part_by_PET_MAD_J_per_m2": 2.98, "given_back_as_sides_relax_J_per_m2": {"film": 0.16, "ceramic": 0.39}, "contact_angle_degrees": 95, "metal_surface_energy_J_per_m2": 3.91, "ceramic_surface_energy_mean_of_both_faces_J_per_m2": 2.79, "first_layer_above_highest_ceramic_atom_angstrom": 1.84, "first_layer_to_nearest_ceramic_atom": {"W–Ta": {"least_angstrom": 2.88, "mean_angstrom": 2.97, "film_atoms": 12, "film_atoms_near_the_least": 12, "near_means_within_angstrom": 0.35}, "W–N": {"least_angstrom": 2.01, "mean_angstrom": 2.25, "film_atoms": 12, "film_atoms_near_the_least": 10, "near_means_within_angstrom": 0.35}}, "in_the_top_angstrom_of_a_cell_of_the_bare_face": "3 N and 3 Ta", "area_angstrom2": 78.3, "film_principal_strains": [-0.0256, -0.0523], "angle_as_laid_between_film_shortest_in_plane_bond_and_face_shortest_repeat_degrees": 34.5, "k_mesh": [3, 3, 1], "crystals": ["TaN is indexed in P-62m, with a = 5.189 Å, c = 2.904 Å, as DFT relaxed it. It started from the Crystallography Open Database's entry 2106407, which PET-MAD relaxed first."], "structure_relaxed_by_PET_MAD": {"cell_angstrom": [[0.0, 8.713, 0.0], [-8.988, 0.0, 0.0], [0.0, 0.0, 28.98]], "elements": ["Ta", "Ta", "Ta", "Ta", "Ta", "Ta", "Ta", "Ta", "Ta", "N", "N", "N", "N", "N", "N", "N", "N", "N", "Ta", "Ta", "Ta", "Ta", "Ta", "Ta", "Ta", "Ta", "Ta", "N", "N", "N", "N", "N", "N", "N", "N", "N", "Ta", "Ta", "Ta", "Ta", "Ta", "Ta", "Ta", "Ta", "Ta", "N", "N", "N", "N", "N", "N", "N", "N", "N", "Ta", "Ta", "Ta", "Ta", "Ta", "Ta", "Ta", "Ta", "Ta", "N", "N", "N", "N", "N", "N", "N", "N", "N", "W", "W", "W", "W", "W", "W", "W", "W", "W", "W", "W", "W", "W", "W", "W", "W", "W", "W", "W", "W", "W", "W", "W", "W", "W", "W", "W", "W", "W", "W", "W", "W", "W", "W", "W", "W", "W", "W", "W", "W", "W", "W", "W", "W", "W", "W", "W", "W"], "positions_angstrom": [[-2.825, 1.452, 6.363], [-2.825, 4.356, 6.363], [-2.825, 7.26, 6.363], [-0.002, 0.0, 6.491], [-0.002, 2.905, 6.491], [-0.002, 5.809, 6.491], [-6.167, 1.452, 6.363], [-6.167, 4.356, 6.363], [-6.167, 7.26, 6.363], [-4.496, 8.713, 6.464], [-4.496, 2.904, 6.464], [-4.496, 5.808, 6.464], [-7.264, 8.712, 5.5], [-7.264, 2.904, 5.5], [-7.264, 5.808, 5.5], [-1.728, 0.0, 5.5], [-1.728, 2.904, 5.5], [-1.728, 5.809, 5.5], [-7.449, 1.452, 8.846], [-7.449, 4.356, 8.846], [-7.449, 7.26, 8.846], [-4.494, 8.713, 8.682], [-4.494, 2.904, 8.682], [-4.494, 5.808, 8.682], [-1.54, 1.452, 8.845], [-1.54, 4.356, 8.845], [-1.54, 7.26, 8.845], [-0.0, 8.712, 9.249], [-0.0, 2.904, 9.249], [-0.0, 5.808, 9.249], [-2.729, 0.0, 9.819], [-2.729, 2.904, 9.819], [-2.729, 5.808, 9.819], [-6.259, 0.0, 9.819], [-6.259, 2.904, 9.819], [-6.259, 5.808, 9.819], [-2.998, 1.448, 11.393], [-2.998, 4.364, 11.393], [-2.988, 7.263, 11.414], [-0.001, -0.003, 11.341], [-0.018, 2.905, 11.318], [-0.001, 5.814, 11.34], [-6.006, 1.449, 11.392], [-6.006, 4.364, 11.391], [-6.0, 7.263, 11.415], [-4.49, -0.005, 12.256], [-4.511, 2.905, 12.181], [-4.49, 5.816, 12.256], [-7.265, -0.012, 12.392], [-7.28, 2.906, 12.314], [-7.266, 5.825, 12.392], [-1.718, -0.01, 12.39], [-1.746, 2.905, 12.326], [-1.717, 5.821, 12.39], [-7.495, 1.465, 13.919], [-7.494, 4.352, 13.919], [-7.444, 7.265, 13.977], [-4.514, 1.46, 13.952], [-4.514, 4.357, 13.952], [-4.47, 7.265, 13.999], [-1.534, 1.464, 13.925], [-1.535, 4.352, 13.926], [-1.508, 7.264, 13.969], [0.056, -0.019, 14.771], [-0.06, 2.908, 14.477], [0.055, 5.835, 14.768], [-2.957, -0.016, 14.821], [-3.084, 2.909, 14.53], [-2.959, 5.833, 14.819], [-5.914, -0.014, 14.814], [-6.03, 2.908, 14.531], [-5.916, 5.831, 14.812], [-9.2, 7.271, 16.571], [-9.272, 11.627, 16.535], [-10.814, 9.456, 16.689], [-12.192, 7.27, 16.586], [-10.81, 13.797, 16.687], [-12.274, 11.627, 16.563], [-13.811, 9.452, 16.695], [-15.193, 7.27, 16.581], [-13.807, 13.802, 16.694], [-15.268, 11.628, 16.558], [-7.822, 9.452, 16.681], [-7.82, 13.802, 16.679], [-7.734, 7.27, 18.926], [-7.754, 11.627, 18.942], [-9.233, 9.451, 18.932], [-10.726, 7.27, 18.929], [-9.232, 13.802, 18.933], [-10.744, 11.627, 18.943], [-12.228, 9.451, 18.941], [-13.724, 7.27, 18.934], [-12.227, 13.802, 18.942], [-13.743, 11.627, 18.949], [-15.228, 9.451, 18.937], [-15.227, 13.802, 18.938], [-9.241, 7.271, 21.245], [-9.241, 11.628, 21.245], [-10.739, 9.449, 21.245], [-12.237, 7.271, 21.245], [-10.739, 13.806, 21.245], [-12.237, 11.628, 21.245], [-13.735, 9.449, 21.245], [-15.233, 7.271, 21.245], [-13.735, 13.806, 21.245], [-15.233, 11.628, 21.245], [-7.744, 9.449, 21.245], [-7.744, 13.806, 21.245], [-7.744, 7.271, 23.48], [-7.744, 11.628, 23.48], [-9.241, 9.449, 23.48], [-10.739, 7.271, 23.48], [-9.241, 13.806, 23.48], [-10.739, 11.628, 23.48], [-12.237, 9.449, 23.48], [-13.735, 7.271, 23.48], [-12.237, 13.806, 23.48], [-13.735, 11.628, 23.48], [-15.233, 9.449, 23.48], [-15.233, 13.806, 23.48]]}, "structure_relaxed_by_DFT": {"cell_angstrom": [[0.0, 8.713, 0.0], [-8.988, 0.0, 0.0], [0.0, 0.0, 28.98]], "elements": ["Ta", "Ta", "Ta", "Ta", "Ta", "Ta", "Ta", "Ta", "Ta", "N", "N", "N", "N", "N", "N", "N", "N", "N", "Ta", "Ta", "Ta", "Ta", "Ta", "Ta", "Ta", "Ta", "Ta", "N", "N", "N", "N", "N", "N", "N", "N", "N", "Ta", "Ta", "Ta", "Ta", "Ta", "Ta", "Ta", "Ta", "Ta", "N", "N", "N", "N", "N", "N", "N", "N", "N", "Ta", "Ta", "Ta", "Ta", "Ta", "Ta", "Ta", "Ta", "Ta", "N", "N", "N", "N", "N", "N", "N", "N", "N", "W", "W", "W", "W", "W", "W", "W", "W", "W", "W", "W", "W", "W", "W", "W", "W", "W", "W", "W", "W", "W", "W", "W", "W", "W", "W", "W", "W", "W", "W", "W", "W", "W", "W", "W", "W", "W", "W", "W", "W", "W", "W", "W", "W", "W", "W", "W", "W"], "positions_angstrom": [[-2.825, 1.452, 6.363], [-2.825, 4.356, 6.363], [-2.825, 7.26, 6.363], [-0.002, 0.0, 6.491], [-0.002, 2.905, 6.491], [-0.002, 5.809, 6.491], [-6.167, 1.452, 6.363], [-6.167, 4.356, 6.363], [-6.167, 7.26, 6.363], [-4.496, 8.713, 6.464], [-4.496, 2.904, 6.464], [-4.496, 5.808, 6.464], [-7.264, 8.712, 5.5], [-7.264, 2.904, 5.5], [-7.264, 5.808, 5.5], [-1.728, 0.0, 5.5], [-1.728, 2.904, 5.5], [-1.728, 5.809, 5.5], [-7.449, 1.452, 8.846], [-7.449, 4.356, 8.846], [-7.449, 7.26, 8.846], [-4.494, 8.713, 8.682], [-4.494, 2.904, 8.682], [-4.494, 5.808, 8.682], [-1.54, 1.452, 8.845], [-1.54, 4.356, 8.845], [-1.54, 7.26, 8.845], [-0.0, 8.712, 9.249], [-0.0, 2.904, 9.249], [-0.0, 5.808, 9.249], [-2.729, 0.0, 9.819], [-2.729, 2.904, 9.819], [-2.729, 5.808, 9.819], [-6.259, 0.0, 9.819], [-6.259, 2.904, 9.819], [-6.259, 5.808, 9.819], [-2.997, 1.448, 11.392], [-2.997, 4.361, 11.392], [-2.986, 7.261, 11.412], [0.01, -0.006, 11.331], [-0.005, 2.904, 11.308], [0.01, 5.815, 11.331], [-5.986, 1.448, 11.391], [-5.986, 4.36, 11.391], [-5.984, 7.261, 11.41], [-4.48, -0.008, 12.238], [-4.501, 2.905, 12.175], [-4.48, 5.818, 12.238], [-7.238, -0.011, 12.374], [-7.258, 2.904, 12.309], [-7.238, 5.82, 12.374], [-1.722, -0.009, 12.37], [-1.746, 2.904, 12.318], [-1.722, 5.818, 12.37], [-7.477, 1.46, 13.906], [-7.477, 4.35, 13.905], [-7.431, 7.261, 13.96], [-4.498, 1.46, 13.937], [-4.499, 4.349, 13.937], [-4.468, 7.261, 13.985], [-1.522, 1.46, 13.91], [-1.522, 4.35, 13.91], [-1.501, 7.261, 13.954], [0.074, -0.028, 14.708], [-0.05, 2.905, 14.465], [0.074, 5.838, 14.708], [-2.931, -0.016, 14.781], [-3.06, 2.905, 14.529], [-2.931, 5.825, 14.781], [-5.918, -0.016, 14.776], [-6.03, 2.905, 14.528], [-5.918, 5.826, 14.776], [-9.214, 7.262, 16.555], [-9.329, 11.618, 16.502], [-10.865, 9.447, 16.697], [-12.212, 7.262, 16.586], [-10.864, 13.79, 16.697], [-12.33, 11.618, 16.526], [-13.857, 9.441, 16.696], [-15.211, 7.262, 16.573], [-13.856, 13.796, 16.695], [-15.322, 11.618, 16.514], [-7.876, 9.449, 16.691], [-7.876, 13.788, 16.69], [-7.796, 7.262, 18.899], [-7.807, 11.619, 18.915], [-9.288, 9.443, 18.916], [-10.786, 7.262, 18.906], [-9.288, 13.794, 18.916], [-10.799, 11.619, 18.914], [-12.284, 9.444, 18.924], [-13.786, 7.262, 18.908], [-12.283, 13.793, 18.923], [-13.798, 11.619, 18.916], [-15.282, 9.444, 18.915], [-15.282, 13.794, 18.915], [-9.289, 7.262, 21.219], [-9.289, 11.619, 21.219], [-10.787, 9.441, 21.219], [-12.285, 7.262, 21.219], [-10.787, 13.797, 21.219], [-12.285, 11.619, 21.219], [-13.783, 9.441, 21.219], [-15.281, 7.262, 21.219], [-13.783, 13.797, 21.219], [-15.281, 11.619, 21.219], [-7.791, 9.441, 21.219], [-7.791, 13.797, 21.219], [-7.791, 7.262, 23.454], [-7.791, 11.619, 23.454], [-9.289, 9.441, 23.454], [-10.787, 7.262, 23.454], [-9.289, 13.797, 23.454], [-10.787, 11.619, 23.454], [-12.285, 9.441, 23.454], [-13.783, 7.262, 23.454], [-12.285, 13.797, 23.454], [-13.783, 11.619, 23.454], [-15.281, 9.441, 23.454], [-15.281, 13.797, 23.454]]}, "run_times": ["search of a film's placings with PET-MAD (120 atoms): 59 s on 16 vCPUs (AMD EPYC).", "r²SCAN+rVV10 relaxation of a slab, 5 runs (48 to 120 atoms): 54 to 577 s each on 16 vCPUs (AMD EPYC, Intel Xeon)."]}